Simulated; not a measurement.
{"title": "Next cycle's ligand exchange, on β-Si₃N₄(0001) with 6.0 NH₂ and 6.0 NH per nm²: first AlMe₃ monomer binds at N–H and loses Me as CH₄; then NH₃ replaces the grafted group's Me with NH₂, releasing CH₄ (twice); and in this step Ti(NMe₂)₄ binds at the grafted group's N–H and loses NMe₂ as HNMe₂", "sort": "next cycle's ligand exchange", "process": "Steps of this sort occur in a precursor's half-cycle of atomic layer deposition. These molecules and this surface are one of many combinations that were calculated for comparison, and need not be a working process.", "equation": "Al–N–H* + Ti(NMe₂)₄ → Al–N–Ti(NMe₂)₃* + HNMe₂", "notation": "A star marks what is bound to the surface. The atoms before a grafted atom count the surface's hydrogens that its ligands have taken, and it may be bonded to more. Me is methyl and NMe₂ is dimethylamido.", "surface": "β-Si₃N₄(0001) with 6.0 NH₂ and 6.0 NH per nm², carrying the product of N–H* + AlMe₃ → N–AlMe₂* + CH₄, and then of N–AlMe₂* + NH₃ → N–AlMe(NH₂)* + CH₄, and then of N–AlMe(NH₂)* + NH₃ → N–Al(NH₂)₂* + CH₄. Its Al atom is bonded to one N and two NH₂ of the face's own", "molecules": ["AlMe₃, trimethylaluminium (TMA)", "NH₃, ammonia", "Ti(NMe₂)₄, tetrakis(dimethylamido)titanium (TDMAT)", "HNMe₂, dimethylamine"], "series": [{"series": "on β-Si₃N₄(0001) with 6.0 NH₂ and 6.0 NH per nm²: first AlMe₃ monomer binds at N–H and loses Me as CH₄; then NH₃ replaces the grafted group's Me with NH₂, releasing CH₄ (twice); and in this step TiL₄ binds at the grafted group's N–H and loses L as HL", "what_changes": "the ligand L", "here": "NMe₂"}, {"series": "on β-Si₃N₄(0001) with 6.0 NH₂ and 6.0 NH per nm², at a grafted M–NH₂: Ti(NMe₂)₄ binds at N–H and loses NMe₂ as HNMe₂", "what_changes": "the hydroxide or amide that is grafted beneath", "here": "Al(NH₂)₂"}], "method": {"slab": "The slab was cut from the bulk crystal, with five atomic planes. Its lowest layers are held at the bulk's places, and their cut bonds are capped with H. Its top was annealed with the learned potential PET-MAD-S 1.6, and r²SCAN+rVV10 then chose among several forms. The cell has r²SCAN+rVV10's own lattice constants. The crystal's own narrow channels run straight through the slab, to its held back. For this record DFT relaxed all but the 60 held atoms of the slab's 165 (AlSi₄₅N₇₁H₄₈), in a periodic cell of 13.16 by 13.16 Å at 120° (1.50 nm²) that is 30 Å high. Any DFT that went into making the slab beforehand, as for its lattice constants, was done in our DFT code, another plane-wave PAW code.", "dft": "Plane-wave PAW DFT in VASP 6.6.1, with a cutoff of 500 eV, the Γ point alone, Gaussian smearing of 0.01 eV and a dipole correction. Each gas is one molecule in a box, at the same cutoff. The PAW datasets are VASP's Al, C_GW_new, H_GW, N_GW_new, Si and Ti_sv_GW, whose projectors are applied in real space on slabs. Structures were converged on r²SCAN+rVV10's own forces, to 0.03 eV/Å unless a doubt says otherwise, by our optimiser, in which a learned potential only chooses the next point. Each energy is then a single point from a fresh start, with its total moment held at a whole number. Where a closed shell on a slab had orbitals that polarise easily, or a narrow gap, a start with opposed moments was tried too, and a triplet if that won, if the gap was narrow or, in r²SCAN+rVV10, if one atom had filled and empty levels close together. A molecule with a small gap was tried at other total moments. Other methods began from r²SCAN+rVV10's moments, and on a slab kept an open shell's total. The lowest state is given, and that search can miss a lower one. The values in HSE06-D3(BJ), rev-vdW-DF2 and RPBE are such single points on r²SCAN+rVV10's structures, and not those methods' own minima or saddles. RPBE has no dispersion term, so can put a state that dispersion binds, as it does a large adsorbed molecule, far too high. Short launches in RPBE start each run, seed its spins, and print the charges of r²SCAN+rVV10's orbitals, which they then hold still. Their energies and forces, of which VASP can warn, aren't used.", "search": "Paths were searched with the potential PET-MAD (PET-MAD-S 1.6, learned from r²SCAN without spin), with D3(BJ) added. From 6 choices of reacting atoms it relaxed 224 poses with the bonds half made, tried to climb from 32 of them to saddles, and drove the bonds from 20 other starts, and found 43 paths, repeats included. The choices were of these sorts: at an NH₂ bonded to one Al, with that group's own hydrogen; at an NH₂ bonded to one Al, with the proton of a neighbour, an NH₂ bonded to one Al. A second learned potential made 185 further searches for saddles and relaxed 200 poses of the adsorbed gas. 5 of the lowest paths were then tried in DFT. The record gives one that runs downhill from the gas if there is one, and otherwise the lowest, preferring those without side reactions. Each saddle has a negative curvature in DFT, and was followed down on both sides. A lower path, or another reaction altogether, may exist. Any barrier between the gas and the path's start wasn't searched for in DFT.", "zero_point_terms": "They are harmonic, from the vibrations of 17 atoms at and around the reacting bonds, with all the others held. Each is for r²SCAN+rVV10's own states, and needn't suit a method whose value is between others. None is given for a value whose free molecule isn't wholly among those atoms. DFT's are from central differences of 0.03 Å, which soften the turning of an X–H, so that a free H₂'s or HF's reads up to about 200i cm⁻¹. "}, "known_errors": ["This sort of step missed our check against measurements. Against 4 measured apparent activation energies, of silanes with silica's OH and of water with Al–CH₃, with zero-point terms added, r²SCAN+rVV10 was off by 0.27 eV on average (31% of their mean size), and too low in 2. On the same structures the error was 0.26 eV (30%) in HSE06-D3(BJ), 0.28 eV (33%) in rev-vdW-DF2, 0.48 eV (56%) in RPBE. Of 5 differences over 0.3 eV between those cases, r²SCAN+rVV10 had the right sign in 3, and was off by 0.45 eV (55%) on average. One reference was measured in supercritical CO₂, and one is our slope through two measured rates. No barrier of a metal precursor, or on a nitride, was checked. As a rough test of energies, one molecule's ligand exchanges in r²SCAN+rVV10 released this share of a whole cycle's measured heat, which includes the film's condensation: 72% for Al₂O₃. These checks, and any counts of repeated searches, are from calculations in our DFT code, another code. On our DFT code's structures for 81 cases, VASP's barriers and energies differed from that code's by a mean 0.016 eV in r²SCAN+rVV10 (1.4% of their mean size), by 0.009 eV or less in HSE06-D3(BJ) and RPBE (under 1%), and by 0.031 eV in rev-vdW-DF2 (3%). In the 38 quickest of 64 cases that were repeated whole, r²SCAN+rVV10's values differed by a median 0.013 eV (1%). But three of those searches ended with another path or site, and had values up to fourfold, or 1.5 eV, apart.", "In 97 random steps of this kind, searched with one potential, a second search with twice the tries found a path more than 0.1 eV lower, or one with no barrier, in 16, where barriers averaged 0.9 eV. Three slower ones hadn't ended, and neither search can find a mechanism that wasn't among its routes.", "In our DFT code, a finer k-mesh moved barriers and reaction energies by under 0.01 eV on average (under 1%), and by 0.17 eV at most.", "Energies are electronic ones, extrapolated to no smearing, with no zero-point, thermal or entropy terms and no spin–orbit coupling. They hold for this slab and coverage, and the slab's size wasn't varied for this case."], "reacting_bonds": {"site_and_mechanism": "at an NH₂ bonded to one Al, with that group's own hydrogen", "bonds_to_form": ["H161–N177", "Ti166–N158"], "bonds_to_break": ["N158–H161"], "bonds_free_to_break_or_stay": ["Ti166–N177"]}, "outcome": "One saddle was found on the path.", "values": [{"quantity": "barrier", "definition": "The energy of the saddle less that of the adsorbed complex. The path itself starts 0.07 eV above the latter, and no barrier between those two was calculated.", "eV": {"r²SCAN+rVV10": 0.66, "HSE06-D3(BJ)": 0.68, "rev-vdW-DF2": 0.63, "RPBE": 0.9}, "agreement": "The slab's 3 methods with dispersion span 0.05 eV, or 8% of r²SCAN+rVV10's value.", "zero_point_term_to_add_eV": {"r²SCAN+rVV10": -0.1}}, {"quantity": "saddle's energy from the gas", "definition": "The energy of the saddle less that of the reactants apart. It's negative where the saddle lies below the gas's level.", "eV": {"r²SCAN+rVV10": -0.23, "HSE06-D3(BJ)": -0.18, "rev-vdW-DF2": -0.06, "RPBE": 1.87}, "agreement": "The slab's 3 methods with dispersion agree on the sign, and span 0.17 eV, or 74% of r²SCAN+rVV10's value. RPBE, without dispersion, has the opposite sign to r²SCAN+rVV10."}, {"quantity": "reverse barrier", "definition": "The energy of the saddle less that of the path's end.", "eV": {"r²SCAN+rVV10": 0.56, "HSE06-D3(BJ)": 0.69, "rev-vdW-DF2": 0.57, "RPBE": 0.85}, "agreement": "The slab's 3 methods with dispersion span 0.13 eV, or 23% of r²SCAN+rVV10's value.", "zero_point_term_to_add_eV": {"r²SCAN+rVV10": -0.12}}, {"quantity": "largest rise", "definition": "Each method's own largest rise from one state to a later one, between the reactants and the products, among the states that it calculated. In r²SCAN+rVV10 it's from the adsorbed complex to the saddle.", "eV": {"r²SCAN+rVV10": 0.66, "HSE06-D3(BJ)": 0.68, "rev-vdW-DF2": 0.63, "RPBE": 1.87}, "agreement": "The slab's 3 methods with dispersion span 0.05 eV, or 8% of r²SCAN+rVV10's value.", "zero_point_term_to_add_eV": {"r²SCAN+rVV10": -0.1}}, {"quantity": "adsorption energy", "definition": "The energy of the adsorbed complex less that of the reactants apart. It's negative where the gas binds, before it reacts. Only places near the reacting sites were searched.", "eV": {"r²SCAN+rVV10": -0.89, "HSE06-D3(BJ)": -0.86, "rev-vdW-DF2": -0.69, "RPBE": 0.97}, "agreement": "The slab's 3 methods with dispersion agree on the sign, and span 0.20 eV, or 22% of r²SCAN+rVV10's value. RPBE, without dispersion, has the opposite sign to r²SCAN+rVV10."}, {"quantity": "reaction energy", "definition": "The energy of the products apart less that of the reactants apart. It's negative where the step releases energy. The surface after was relaxed from this path's end, and may not be in its lowest form.", "eV": {"r²SCAN+rVV10": -0.48, "HSE06-D3(BJ)": -0.59, "rev-vdW-DF2": -0.36, "RPBE": 0.59}, "agreement": "The slab's 3 methods with dispersion agree on the sign, and span 0.23 eV, or 48% of r²SCAN+rVV10's value. RPBE, without dispersion, has the opposite sign to r²SCAN+rVV10."}, {"quantity": "reaction energy to the lowest product found", "definition": "The same equation's energy, to the lowest product of a separate search over sites and conformers, which a learned potential proposed and DFT relaxed. No path to that product was calculated. This case's series take this value. Its route or site, before it relaxed: at an NH₂ on Al, with the protons on and beside the graft free to move. In it N150 is bonded to H153, Si93 and Al157; H156 is bonded to N158; N158 is bonded to H160, H156, Al157 and Ti166; Ti166 is bonded to N168, N195, N186, N158 and N162.", "eV": {"r²SCAN+rVV10": -0.9, "HSE06-D3(BJ)": -1.01, "rev-vdW-DF2": -0.7, "RPBE": 0.04}, "agreement": "The slab's 3 methods with dispersion agree on the sign, and span 0.31 eV, or 34% of r²SCAN+rVV10's value. RPBE, without dispersion, has the opposite sign to r²SCAN+rVV10."}, {"quantity": "reaction energy before anything leaves", "definition": "The energy of the path's end less that of the reactants apart.", "eV": {"r²SCAN+rVV10": -0.79, "HSE06-D3(BJ)": -0.87, "rev-vdW-DF2": -0.63, "RPBE": 1.02}, "agreement": "The slab's 3 methods with dispersion agree on the sign, and span 0.24 eV, or 30% of r²SCAN+rVV10's value. RPBE, without dispersion, has the opposite sign to r²SCAN+rVV10."}, {"quantity": "desorption energy of what leaves", "definition": "The energy of the products apart less that of the path's end. It includes the surface's relaxation afterwards, and no barrier to it was searched for.", "eV": {"r²SCAN+rVV10": 0.31, "HSE06-D3(BJ)": 0.28, "rev-vdW-DF2": 0.27, "RPBE": -0.43}, "agreement": "The slab's 3 methods with dispersion agree on the sign, and span 0.04 eV, or 13% of r²SCAN+rVV10's value. RPBE, without dispersion, has the opposite sign to r²SCAN+rVV10.", "zero_point_term_to_add_eV": {"r²SCAN+rVV10": -0.02}}], "rate_constants": {"about": "log₁₀ of rates in s⁻¹ over one saddle at one site, by harmonic transition-state theory. Each takes its method's energies, and r²SCAN+rVV10's quantum vibrations of the atoms that the zero-point terms cover, with those under 50 cm⁻¹ raised to that. The spread is that of the methods with dispersion. It isn't the whole error, since tunnelling, other paths, anharmonic motion and the other atoms' entropy are left out. None is given where a barrier is too low for the theory, or from a molecule that the method binds by under 3kT. They haven't been checked against measurements, and aren't rates of growth or etching.", "tables": [{"of": "From the adsorbed complex over the saddle. The molecule can desorb instead, so this doesn't rank gases by how readily they react.", "rates": [{"celsius": 100, "log10_per_second": {"r²SCAN+rVV10": 4.5, "HSE06-D3(BJ)": 4.2, "rev-vdW-DF2": 4.9, "RPBE": null}, "spread_in_decades": 0.7}, {"celsius": 200, "log10_per_second": {"r²SCAN+rVV10": 6.1, "HSE06-D3(BJ)": 5.9, "rev-vdW-DF2": 6.3, "RPBE": null}, "spread_in_decades": 0.4}, {"celsius": 300, "log10_per_second": {"r²SCAN+rVV10": 7.1, "HSE06-D3(BJ)": 6.9, "rev-vdW-DF2": 7.3, "RPBE": null}, "spread_in_decades": 0.4}, {"celsius": 400, "log10_per_second": {"r²SCAN+rVV10": 7.8, "HSE06-D3(BJ)": 7.6, "rev-vdW-DF2": 8.0, "RPBE": null}, "spread_in_decades": 0.4}]}, {"of": "Backwards from the path's end over the saddle. The molecule can desorb instead, so this doesn't rank gases by how readily they react.", "rates": [{"celsius": 100, "log10_per_second": {"r²SCAN+rVV10": 5.6, "HSE06-D3(BJ)": 3.8, "rev-vdW-DF2": 5.4, "RPBE": null}, "spread_in_decades": 1.8}, {"celsius": 200, "log10_per_second": {"r²SCAN+rVV10": 6.8, "HSE06-D3(BJ)": 5.4, "rev-vdW-DF2": 6.7, "RPBE": null}, "spread_in_decades": 1.4}, {"celsius": 300, "log10_per_second": {"r²SCAN+rVV10": 7.6, "HSE06-D3(BJ)": 6.4, "rev-vdW-DF2": 7.5, "RPBE": null}, "spread_in_decades": 1.2}, {"celsius": 400, "log10_per_second": {"r²SCAN+rVV10": 8.2, "HSE06-D3(BJ)": 7.2, "rev-vdW-DF2": 8.1, "RPBE": null}, "spread_in_decades": 1.0}]}]}, "notes": ["In the search for the lowest product the protons around the graft could move. So its bridging N usually keeps both its H atoms, with a neighbouring group having lost one instead, and the graft can gain a further bond to the surface. The equation shows neither.", "HSE06-D3(BJ)'s exact exchange is on VASP's coarser grid (PRECFOCK = Fast). "], "states": {"about": "All of these are r²SCAN+rVV10's, unless a key names another method. An atom's number is its place in the cell, and a bonded neighbour is any atom within about 1.3 times the sum of the covalent radii, which at a saddle can be a mere contact. Energies count from the surface before the step, with any arriving gas far away. An imaginary wavenumber is from DFT's curvature along a direction that the optimiser's model gave, so its size is roughly a lower limit. Stiff vibrations are the harmonic ones above 1300 cm⁻¹, of the atoms around the reacting bonds alone. A slab's gap and edges are those of the whole thin slab at its k-points, surface states and underside included, so they aren't the material's own. Where a molecule has no bound empty level, its LUMO is a state of its box. The dipole is the whole cell's, and is positive where its positive end is on top. Bader's charges are from VASP's smooth valence density, in basins that critic2 found, and in tests lay up to 0.23 e from those of our DFT code (about 6% of Si's, and 10% of H's). ", "in_order": [{"state": "the surface before the step", "is": "a minimum", "lengths_Å": {"N158–H161": 1.02}, "stiff_vibrations_per_cm": [1574, 3444, 3515], "bonded_neighbours_Å": {"N158": "H160 1.02, H161 1.02, Al157 1.86", "H161": "N158 1.02"}, "bader_charges_e": {"N158": -1.52, "H161": 0.39}, "gap_eV": {"r²SCAN+rVV10": 3.63, "HSE06-D3(BJ)": 4.15}, "band_edges_from_the_vacuum_eV": {"r²SCAN+rVV10": {"highest_filled": -4.43, "lowest_empty": -0.8}, "HSE06-D3(BJ)": {"highest_filled": -5.02, "lowest_empty": -0.87}}, "dipole_e_Å": 0.59}, {"state": "the arriving gas", "is": "a molecule of TiC₈H₂₄N₄", "lengths_Å": {"Ti166–N177": 1.91}, "bonded_neighbours_Å": {"Ti166": "N195 1.91, N168 1.91, N177 1.91, N186 1.91", "N177": "C176 1.44, C178 1.45, Ti166 1.91"}, "bader_charges_e": {"Ti166": 2.04, "N177": -1.26}, "homo_lumo_gap_eV": {"r²SCAN+rVV10": 3.45, "HSE06-D3(BJ)": 4.54}}, {"state": "the adsorbed complex", "is": "a minimum off the path, the lowest that was found with the gas whole, which may lie at another site", "energy_eV": -0.89, "lengths_Å": {"Ti166–N177": 1.97, "Ti166–N162": 2.38, "N177–H136": 2.02}, "bonded_neighbours_Å": {"H136": "N133 1.04", "N162": "H164 1.02, H165 1.02, Al157 1.90, Ti166 2.38", "Ti166": "N186 1.96, N168 1.96, N195 1.96, N177 1.97, N162 2.38", "N177": "C176 1.45, C178 1.45, Ti166 1.97"}, "bader_charges_e": {"H136": 0.49, "N162": -1.58, "Ti166": 2.08, "N177": -1.25, "sum over the atoms from the gas": -0.04}, "gap_eV": {"r²SCAN+rVV10": 2.78, "HSE06-D3(BJ)": 3.74}, "dipole_e_Å": 0.22, "other_bonds_since_the_reactants": "N162–Ti166 formed"}, {"state": "the path's start", "is": "a minimum", "energy_eV": -0.82, "lengths_Å": {"H161–N177": 3.16, "Ti166–N158": 2.36, "N158–H161": 1.01, "Ti166–N177": 2.05}, "other_bonds_since_the_reactants": "N162–Ti166 formed"}, {"state": "the saddle", "is": "a saddle", "energy_eV": -0.23, "lengths_Å": {"H161–N177": 1.33, "Ti166–N158": 2.17, "N158–H161": 1.27, "Ti166–N177": 2.42}, "angles_deg": {"N158–H161–N177": 154, "Ti166–N177–H161": 65, "H161–N158–Ti166": 74, "N177–Ti166–N158": 67}, "imaginary_wavenumber_per_cm": 1084, "bonded_neighbours_Å": {"N158": "H160 1.02, H161 1.27, Al157 1.83, Ti166 2.17", "H161": "N158 1.27, N177 1.33", "Ti166": "N195 1.94, N168 1.94, N186 2.01, N158 2.17, N162 2.34, N177 2.42", "N177": "H161 1.33, C178 1.44, C176 1.45, Ti166 2.42"}, "bader_charges_e": {"N158": -1.73, "H161": 0.47, "Ti166": 2.13, "N177": -1.24}, "gap_eV": {"r²SCAN+rVV10": 2.26, "HSE06-D3(BJ)": 3.39}, "dipole_e_Å": 0.13, "other_bonds_since_the_reactants": "N162–Ti166 formed"}, {"state": "the path's end", "is": "a minimum", "energy_eV": -0.79, "lengths_Å": {"H161–N177": 1.02, "Ti166–N158": 1.94, "N158–H161": 2.49, "Ti166–N177": 3.59}, "bonded_neighbours_Å": {"N158": "H160 1.02, Al157 1.83, Ti166 1.94", "H161": "N177 1.02", "Ti166": "N168 1.93, N158 1.94, N195 1.95, N186 2.00, N162 2.45", "N177": "H161 1.02, C176 1.44, C178 1.44"}, "bader_charges_e": {"N158": -1.74, "H161": 0.45, "Ti166": 2.09, "N177": -1.22}, "gap_eV": {"r²SCAN+rVV10": 3.02, "HSE06-D3(BJ)": 3.9}, "dipole_e_Å": 0.22, "other_bonds_since_the_reactants": "N162–Ti166 formed"}, {"state": "the surface after the step", "is": "a minimum", "lengths_Å": {"Ti166–N158": 1.91}, "stiff_vibrations_per_cm": [3375], "bonded_neighbours_Å": {"N158": "H160 1.02, Al157 1.82, Ti166 1.91", "Ti166": "N158 1.91, N168 1.93, N195 1.96, N186 2.01, N162 2.45"}, "bader_charges_e": {"N158": -1.74, "Ti166": 2.08}, "gap_eV": {"r²SCAN+rVV10": 3.16, "HSE06-D3(BJ)": 3.82}, "band_edges_from_the_vacuum_eV": {"r²SCAN+rVV10": {"highest_filled": -4.35, "lowest_empty": -1.19}, "HSE06-D3(BJ)": {"highest_filled": -4.96, "lowest_empty": -1.13}}, "dipole_e_Å": 0.22, "other_bonds_since_the_reactants": "N162–Ti166 formed"}, {"state": "the leaving gas", "is": "a molecule of C₂H₇N", "lengths_Å": {"H161–N177": 1.01}, "bonded_neighbours_Å": {"H161": "N177 1.01", "N177": "H161 1.01, C178 1.45, C176 1.45"}, "bader_charges_e": {"H161": 0.39, "N177": -1.14}, "homo_lumo_gap_eV": {"r²SCAN+rVV10": 5.13, "HSE06-D3(BJ)": 5.61}}]}, "structures": {"about": "Positions in Å of the reacting groups and the atoms that hold them, with the vacuum along +z. The slab is periodic in its plane, so two bonded atoms may be printed a cell apart. The minima and saddles are r²SCAN+rVV10's.", "the path's start": "Al157 4.49 9.16 14.59; N158 4.61 7.54 15.50; H160 5.52 7.08 15.52; H161 3.94 6.79 15.41; N162 4.50 10.21 16.16; Ti166 4.63 8.51 17.65; C167 3.71 9.97 20.20; N168 4.77 9.43 19.38; C169 5.99 9.43 20.16; H170 3.66 9.44 21.17; H171 3.89 11.03 20.44; H172 2.74 9.88 19.73; H173 6.34 10.45 20.38; H174 6.79 8.89 19.64; H175 5.83 8.93 21.13; C176 1.76 7.50 17.49; N177 2.59 8.68 17.54; C178 1.74 9.84 17.60; H179 1.06 7.52 16.62; H180 2.37 6.60 17.42; H181 1.11 7.41 18.38; H182 1.08 9.97 16.71; H183 2.31 10.77 17.73; H184 1.03 9.80 18.44; C185 7.43 9.98 17.40; N186 6.70 8.75 17.26; C187 7.63 7.65 17.38; H188 6.76 10.84 17.51; H189 8.11 10.19 16.55; H190 8.08 9.99 18.30; H191 7.13 6.68 17.24; H192 8.45 7.71 16.63; H193 8.13 7.61 18.36; C194 4.23 6.40 19.72; N195 4.67 6.67 18.36; C196 4.91 5.40 17.72; H197 4.01 7.33 20.25; H198 3.32 5.78 19.73; H199 5.00 5.85 20.29; H200 5.39 5.51 16.75; H201 5.56 4.76 18.34; H202 3.98 4.82 17.56", "the saddle": "Al157 4.56 9.08 14.59; N158 4.51 7.50 15.52; H160 4.53 6.54 15.20; H161 3.46 7.61 16.22; N162 4.58 10.00 16.26; Ti166 5.19 8.10 17.49; C167 3.93 9.94 19.65; N168 4.97 9.08 19.16; C169 6.07 9.04 20.11; H170 3.46 9.54 20.57; H171 4.33 10.94 19.91; H172 3.15 10.07 18.92; H173 6.52 10.04 20.26; H174 6.86 8.36 19.78; H175 5.73 8.70 21.10; C176 2.40 6.42 17.79; N177 2.80 7.75 17.37; C178 1.69 8.64 17.55; H179 1.42 6.14 17.35; H180 3.14 5.68 17.47; H181 2.29 6.33 18.88; H182 0.80 8.33 16.95; H183 1.93 9.67 17.25; H184 1.34 8.70 18.59; C185 7.66 9.91 17.36; N186 7.13 8.57 17.22; C187 8.22 7.63 17.29; H188 6.86 10.65 17.47; H189 8.30 10.21 16.50; H190 8.30 10.00 18.25; H191 7.87 6.60 17.26; H192 8.94 7.77 16.45; H193 8.81 7.76 18.22; C194 5.24 5.88 19.53; N195 5.49 6.30 18.17; C196 5.91 5.18 17.37; H197 4.84 6.69 20.12; H198 4.52 5.04 19.56; H199 6.17 5.51 20.01; H200 6.19 5.50 16.36; H201 6.79 4.68 17.82; H202 5.12 4.41 17.29", "the path's end": "Al157 4.54 9.08 14.60; N158 4.56 7.50 15.52; H160 4.40 6.54 15.23; H161 2.32 6.80 16.33; N162 4.62 10.05 16.20; Ti166 5.20 7.94 17.30; C167 2.90 9.26 18.85; N168 4.22 8.70 18.78; C169 5.02 9.06 19.93; H170 2.34 8.88 19.72; H171 2.92 10.36 18.93; H172 2.32 8.97 17.96; H173 5.11 10.15 20.05; H174 6.03 8.64 19.85; H175 4.57 8.67 20.87; C176 2.16 5.19 17.59; N177 1.89 6.56 17.22; C178 0.50 6.94 17.32; H179 1.58 4.43 17.03; H180 3.23 5.00 17.47; H181 1.92 5.04 18.65; H182 -0.21 6.25 16.84; H183 0.35 7.93 16.88; H184 0.22 7.01 18.38; C185 7.51 9.91 17.59; N186 7.11 8.55 17.31; C187 8.26 7.69 17.43; H188 6.64 10.57 17.71; H189 8.15 10.34 16.79; H190 8.09 9.98 18.52; H191 8.00 6.65 17.24; H192 9.06 7.97 16.71; H193 8.72 7.74 18.43; C194 5.20 5.68 19.33; N195 5.48 6.13 17.98; C196 6.13 5.09 17.23; H197 4.60 6.41 19.86; H198 4.65 4.72 19.32; H199 6.13 5.50 19.90; H200 6.41 5.45 16.24; H201 7.05 4.73 17.73; H202 5.48 4.20 17.11"}, "run_times": ["search for the lowest product with the learned potential PET-MAD and D3(BJ), 4 runs (170 to 202 atoms): 489 to 997 s each on 16 vCPUs (AMD EPYC, Intel Xeon).", "first guesses at the step's saddles with the learned potential PET-MAD and D3(BJ), 4 runs (170 to 202 atoms): 481 to 1,132 s each on 16 vCPUs (AMD EPYC, Intel Xeon).", "relaxations with a learned potential, and not DFT, 5 runs (165 to 202 atoms): 35 to 66 s each on one shared H100.", "checks of the proposed structures with the learned potential PET-MAD and D3(BJ), 5 runs (170 to 202 atoms): 61 to 1,426 s each on 8 vCPUs (AMD EPYC, Intel Xeon).", "r²SCAN+rVV10 relaxation in VASP, with the learned potential PET-MAD choosing the steps (159 atoms): 1,488 s on 16 vCPUs (AMD EPYC).", "r²SCAN+rVV10 single point in VASP, after a rough start in RPBE, 30 runs (159 to 202 atoms): 253 to 2,038 s each on 32 vCPUs (AMD EPYC, Intel Xeon).", "r²SCAN+rVV10 relaxation of a molecule in VASP, with the learned potential PET-MAD choosing the steps, 6 runs (4 to 37 atoms): 109 to 5,798 s each on 8 vCPUs (AMD EPYC).", "r²SCAN+rVV10 single point of a molecule in VASP, after a rough start in RPBE, 5 runs (4 to 37 atoms): 119 to 748 s each on 8 vCPUs (AMD EPYC, Intel Xeon).", "r²SCAN+rVV10 relaxation in VASP, with the learned potential PET-MAD choosing the steps, 26 runs (165 to 202 atoms): 333 to 1,763 s each on 32 vCPUs (AMD EPYC, Intel Xeon).", "search for the step's paths with the learned potential PET-MAD and D3(BJ) (202 atoms): 6,368 s on 16 vCPUs (Intel Xeon).", "searches for saddles and their ends with a learned potential, and not DFT, 3 runs (202 atoms): 47 to 375 s each on one shared H100.", "turning groups about their bonds, with no energies: 6 s on 4 vCPUs (AMD EPYC).", "r²SCAN+rVV10 search for saddles and their ends in VASP, with the learned potential PET-MAD choosing the steps (202 atoms): 21,542 s on 32 vCPUs (AMD EPYC).", "rev-vdW-DF2 single point in VASP, after a rough start in RPBE, 6 runs (165 to 202 atoms): 201 to 1,237 s each on 16 vCPUs (AMD EPYC, Intel Xeon).", "RPBE single point in VASP, after a rough start in RPBE, 6 runs (165 to 202 atoms): 161 to 960 s each on 16 vCPUs (AMD EPYC, Intel Xeon).", "HSE06-D3(BJ) single point in VASP, after a rough start in RPBE, 6 runs (165 to 202 atoms): 928 to 15,235 s each on 32 vCPUs (AMD EPYC, Intel Xeon).", "rev-vdW-DF2 single point of a molecule in VASP, after a rough start in RPBE, 2 runs (10 to 37 atoms): 49 to 2,376 s each on 8 vCPUs (AMD EPYC, Intel Xeon).", "RPBE single point of a molecule in VASP, after a rough start in RPBE, 2 runs (10 to 37 atoms): 40 to 480 s each on 8 vCPUs (AMD EPYC, Intel Xeon).", "HSE06-D3(BJ) single point of a molecule in VASP, after a rough start in RPBE, 2 runs (10 to 37 atoms): 54 to 142 s each on 8 vCPUs (Intel Xeon).", "r²SCAN+rVV10 force constants by finite differences in VASP, 5 runs (165 to 202 atoms): 2,090 to 20,740 s each on 32 vCPUs (AMD EPYC, Intel Xeon).", "r²SCAN+rVV10 force constants by finite differences in VASP, 2 runs (10 to 37 atoms): 2,364 to 9,841 s each on 8 vCPUs (AMD EPYC)."]}